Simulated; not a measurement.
{"formula": "Sc3Se4", "space_group": "Cmmm", "property": "surface energy and work function", "of": {"face": "(0 1 0)", "termination": "half a plane of ScSe2, with Sc2Se2 at 2.68 Å beneath it as cut"}, "method": {"name": "r²SCAN on a slab", "program": "dft", "known_error": "In our r²SCAN tests, work functions were 0.2 eV too low on average and up to 0.7 (37 faces of 16 crystals), and five elements' mean surface energies within 21% of measurement; compounds' are untested."}, "notes": ["The surface stress is rough: in our test on one face of a metal, it went from 0.8 to 1.9 N/m with the mesh and the thickness.", "The cut leaves half of one plane on each side, and a face that ends in a whole plane can have very different values.", "The cut breaks 10.1 Sc–Se (2.68 to 2.73 Å) bonds per nm², for the two new faces together.", "The slab is bare and stoichiometric. A learned potential (PET-OMat) chose its cut and starting positions, from which r²SCAN relaxed it. A reconstruction may have been missed, and no other thickness was tried."], "structure": {"cell": {"a": 7.744, "b": 10.703, "c": 3.845}, "sites": [["Sc", "2a", 0, 0, 0], ["Sc", "4f", 0.25, 0.25, 0.5], ["Se", "4h", 0.2457, 0, 0.5], ["Se", "4i", 0, 0.255, 0]], "relaxed_in": "r²SCAN", "starting_structure": "a calculated one, made by putting other elements into a structure from the Materials Project or the Crystallography Open Database and relaxing it with the learned potential PET-OMat", "slab": {"atoms": 42, "thickness_A": 16.1, "surface_cell": {"a": 3.85, "b": 15.49, "gamma": 90.0}}}, "values": {"surface_energy_J_per_m2": 0.53, "work_function_eV": 4.19, "tensile_surface_stress_averaged_over_directions_N_per_m": 1.2, "outer_atoms_move_out_from_slab_middle_A": {"Sc": -0.15, "Se": 0.01}}, "ground_state": {"method": "r²SCAN", "program": "dft", "energy_above_hull_meV_per_atom": 0, "magnetic_order": "none"}, "notes_on_the_results": {"notes": ["Another cut of this face gives 0.58 J/m², as the mean of its two sides."]}, "run_times": {"this_property": ["The learned potential PET-OMat, first guess at the structure, which DFT may not use (7 atoms): 8 s on 4 vCPUs (Intel Xeon).", "The learned potential PET-OMat, screening and relaxations of candidate slabs, 3 runs (at most 112 atoms): from 43 s (1 face) to 2.3 min (13 faces) on 16 vCPUs, summing to 4.2 min.", "r²SCAN relaxation in a fixed cell (28 atoms, 25 k-points, cell with vacuum, 5 steps): 66 s on 4 vCPUs (AMD EPYC 9R45).", "r²SCAN single point, 3 runs: from 58 s (28 atoms, 64 k-points, cell with vacuum) to 1.7 min (7 atoms, 1,536 k-points) on 4 vCPUs, summing to 3.9 min.", "r²SCAN relaxation in a fixed cell, 3 runs (cell with vacuum): from 27 s (28 atoms, 25 k-points, 5 steps) to 69 s (42 atoms, 30 k-points, 4 steps) on 16 vCPUs (AMD EPYC), summing to 2.1 min.", "r²SCAN single point, 5 runs: from 17 s (7 atoms, 1,365 k-points) to 65 s (42 atoms, 60 k-points, cell with vacuum) on 16 vCPUs, summing to 3.1 min.", "Together these used 2.8 vCPU-hours.", "These runs were for 4 cuts of its faces together."]}}